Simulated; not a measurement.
{"formula": "La3Pd2Cu", "space_group": "P4/mmm", "property": "relaxed structure and formation energy", "method": {"name": "r²SCAN", "program": "dft", "known_error": "On alloys and other crystals with few anions or none in our tests, it missed measured formation enthalpies by 0.05 eV per atom and volumes by 1.5% on average. Its competing phases and elements may have used any of our builds. Put on one zero, their energies agreed within 0.13 meV per atom in nine of ten, but about one magnetic run in fifty ended in another state."}, "notes": ["A learned potential took the relaxation's first steps, and DFT finished it. No distortion of lower symmetry was looked for, except any that an order of spins or orbitals brings, so the crystal may be unstable against one.", "The hull is built from a list of measured and predicted phases of these elements, in the same method. Most of those were relaxed by a learned potential and then loosely by DFT, which in a few left the potential's cell as it was.", "In our tests the cohesive energies of 22 transition metals missed by 0.4 eV per atom on average, and a compound carries its elements' errors in proportion.", "The states at the Fermi level are averaged over about 0.1 eV.", "A label such as La1 counts that element's sites, in the structure's order.", "The formation energy is relative to double hcp La, fcc Pd (ferromagnetic in r²SCAN, unlike the real metal; the moments lower that metal by about 10 meV per Pd atom) and fcc Cu."], "caution": "Some of these results are doubtful; see the notes after them.", "values": {"formation_energy_eV_per_atom": -0.546, "energy_above_hull_meV_per_atom": 72, "cohesive_energy_eV_per_atom": 4.53, "band_gap_eV": 0.0, "states_at_fermi_level_per_eV_per_atom": 0.73, "unenhanced_sommerfeld_coefficient_mJ_per_K2_per_mol_of_atoms": 1.71, "density_g_per_cm3": 7.81, "volume_Å3_per_atom": 24.55, "magnetic_order": "none", "dimensions_of_bonding": 3, "is_polar": false, "nearest_neighbours_Å": {"La–Cu": 3.16, "La–Pd": 3.18}, "neighbours": {"La1": "8 Pd at 3.18 Å and 6 La (2 at 3.66 and 4 at 3.67 Å)", "La2": "4 Cu at 3.16 Å, 4 Pd at 3.18 Å and 6 La (1 at 3.60, 1 at 3.66 and 4 at 3.67 Å)", "Pd": "8 La at 3.18 Å, 1 Cu at 3.63 Å and 5 Pd (1 at 3.66 and 4 at 3.67 Å)", "Cu": "8 La at 3.16 Å"}, "shortest_distances_of_other_pairs_Å": {"Cu–Cu": 3.67}, "lowest_mixture_of_other_formulas": [{"formula": "LaPd", "space_group": "Cmcm", "share_of_atoms": 0.542, "formation_energy_eV_per_atom": -0.844, "structure_is_from": "the Materials Project"}, {"formula": "LaCu2", "space_group": "P6/mmm", "share_of_atoms": 0.25, "formation_energy_eV_per_atom": -0.195, "structure_is_from": "the Materials Project"}, {"formula": "La7Pd3", "space_group": "P6_3mc", "share_of_atoms": 0.208, "formation_energy_eV_per_atom": -0.534, "structure_is_from": "the Materials Project"}], "energy_above_that_mixture_meV_per_atom": 72}, "structure": {"cell": {"a": 3.672, "c": 10.924}, "sites": [["La", "1a", 0, 0, 0], ["La", "2g", 0, 0, 0.3352], ["Pd", "2h", 0.5, 0.5, 0.1677], ["Cu", "1d", 0.5, 0.5, 0.5]], "relaxed_in": "r²SCAN", "before_relaxation": {"source": "a calculated one from the Alexandria database", "space_group": "P4/mmm", "cell": {"a": 3.695, "c": 10.904}, "sites": [["La", "1a", 0, 0, 0], ["La", "2g", 0, 0, 0.3344], ["Pd", "2h", 0.5, 0.5, 0.168], ["Cu", "1d", 0.5, 0.5, 0.5]]}}, "notes_on_the_results": {"notes": ["Another structure of this formula, one built by analogy with a form of Dy₃NiPd₂, in space group P2_1/m, lies 62 meV per atom below the crystal. That structure has a formation energy of −0.608 eV per atom and 25.5 Å³ per atom, and is listed with 12 atoms in its primitive cell. On its own mesh of k-points, that structure's gap is zero in r²SCAN.", "No lower state came from starting with parallel or opposed spins."]}, "run_times": {"relaxation_and_ground_state": ["The learned potential PET-MAD, first guess at the structure, which DFT may not use (6 atoms): 8 s on 4 vCPUs (AMD EPYC).", "r²SCAN single point, 18 runs: from 5 s (6 atoms, 256 k-points, light settings) to 37 s (12 atoms, 128 k-points, spin-polarised, light settings) on 4 vCPUs (Intel Xeon), summing to 5.0 min.", "r²SCAN relaxation (6 atoms, 256 k-points, 5 steps): 22 s on 4 vCPUs (Intel Xeon).", "r²SCAN relaxation (6 atoms, 588 k-points, 5 steps): 16 s on 16 vCPUs (Intel Xeon).", "r²SCAN single point with band energies (6 atoms, 288 k-points, bands at 156 k-points): 27 s on 4 vCPUs (Intel Xeon).", "Together these used 28 vCPU-minutes."]}}